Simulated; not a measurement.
{"material": "amorphous Sc₀.₅Si₀.₅O₁.₅N₀.₁₇ on 4H-SiC", "family": "amorphous insulators on GaN and silicon carbide", "design": {"channel": "4H-SiC", "host": "Sc", "guest": "Si", "share": 0.5, "nitrogen": 0.1}, "what": "one cell of amorphous Sc₀.₅Si₀.₅O₁.₅N₀.₁₇", "formula": "Sc21N7O63Si21", "method": "Quenched from the melt with the learned potential PET-MAD, which also gave the vibrations, and relaxed with its cell in r²SCAN (our DFT code). The gap with vibrations is from one snapshot, so its difference from the gap at rest is noisy. A gap is at Γ. It passes over one filled level for every 20 anions, and up to as many empty ones that are spread over fewer than ten atoms. The optical permittivity is from r²SCAN in VASP.", "check_against_measurements": {"summary": "Barriers for holes were compared with 18 photoemission values from three groups, mostly of simple oxides on GaN. A change of insulator within one group's values was 0.63 eV off, against 1.03 eV for predicting no change, but among the metal oxides alone it was hardly better than predicting no change. Barriers for electrons failed the same check (1.6 eV off, no better than no change), and oxynitrides, the interface's own dipole and the other properties are unchecked.", "properties": {"barrier for holes": {"bar": "missed, with an error in a change of 0.63 eV, where 0.5 was allowed and predicting no change gives 1.03", "least_change_taken_as_resolved": "0.65 eV"}}, "failed": {"barrier for electrons": "an error in a change of 1.63 eV, against a bar of 0.50 and 1.60 for predicting no change"}}, "known_limit": "Against 12 measured cases on GaN and SiC, ten of this method's conduction edges were within about 0.8 eV, as often high as low. MgO's was about 3 eV too low, and that of an oxide of Al and Ti 1.5 eV too high. So a change in the barrier for electrons between insulators was no better than predicting none.", "caveats": ["By our own rule, a cell is partly crystallised if its cations' strongest Bragg peak is over half a perfect crystal's. Glassy ones have 0.15 to 0.4 of it, and some lie between.", "The hybrid's gaps of these glasses can miss those of real films by about 2 eV either way. Silica's is 9.9 eV against a measured 8.9 (Afanas'ev and Stesmans, 2000), and MgO's barriers on GaN are 2.3 eV for holes and 0.1 for electrons, against a measured 1.2 and 2.8 (Supardan and colleagues, 2019)."], "quench_ps": 14.1, "partly_crystallised": false, "density_g_cm3": 2.974, "optical_permittivity_zz": 3.167, "gap_ev": {"r2scan": 4.532, "hse06": 5.675, "dielectric_dependent_pbe0": 7.073, "dielectric_dependent_pbe0_with_vibrations": 6.81}, "cations": {"Sc": {"anions_around": 5.524, "median_bond_angstrom": 2.115}, "Si": {"anions_around": 4.0, "median_bond_angstrom": 1.639}}, "largest_force_left_ev_angstrom": 0.042, "structure_from_learned_potential": {"lattice_angstrom": [[11.372, 0.0, 0.0], [0.0, 11.372, 0.0], [0.0, 0.0, 11.372]], "sites_fractional": [["O", 0.9105, 0.2089, 0.4377], ["O", 0.1465, 0.2507, 0.817], ["O", 0.8655, 0.7605, 0.1914], ["O", 0.3265, 0.6671, 0.3774], ["Sc", 0.73, 0.8106, 0.2821], ["Sc", 0.1531, 0.8833, 0.249], ["Sc", 0.5802, 0.6858, 0.9334], ["Si", 0.9706, 0.6971, 0.1264], ["O", 0.3887, 0.4451, 0.8882], ["O", 0.1268, 0.0896, 0.6468], ["N", 0.193, 0.546, 0.9449], ["Si", 0.5758, 0.8821, 0.707], ["O", 0.8895, 0.708, 0.5199], ["O", 0.0453, 0.9639, 0.1075], ["O", 0.3252, 0.8278, 0.1746], ["Si", 0.0546, 0.1821, 0.9029], ["Sc", 0.0234, 0.578, 0.8982], ["O", 0.2148, 0.0776, 0.1865], ["N", 0.977, 0.1412, 0.2408], ["Sc", 0.9568, 0.015, 0.711], ["O", 0.1749, 0.9923, 0.3872], ["Sc", 0.5417, 0.3676, 0.9058], ["O", 0.0493, 0.808, 0.3706], ["Sc", 0.2712, 0.3991, 0.0369], ["O", 0.9662, 0.3817, 0.2916], ["O", 0.1478, 0.6485, 0.5306], ["Sc", 0.2888, 0.1227, 0.3536], ["O", 0.1392, 0.2626, 0.3936], ["O", 0.5179, 0.7932, 0.801], ["O", 0.9731, 0.5556, 0.1421], ["O", 0.951, 0.397, 0.7298], ["O", 0.6326, 0.5339, 0.8635], ["O", 0.7178, 0.0261, 0.9925], ["Sc", 0.1794, 0.9476, 0.5502], ["O", 0.2239, 0.3003, 0.6059], ["O", 0.5225, 0.9401, 0.1032], ["N", 0.2998, 0.5765, 0.7056], ["O", 0.7096, 0.2967, 0.5723], ["O", 0.1079, 0.7375, 0.1507], ["Si", 0.0537, 0.4723, 0.2243], ["Si", 0.7463, 0.9234, 0.8949], ["Si", 0.6057, 0.2375, 0.4934], ["O", 0.2035, 0.8245, 0.9343], ["Si", 0.2153, 0.5934, 0.4149], ["O", 0.8376, 0.9089, 0.4022], ["N", 0.5621, 0.1296, 0.5864], ["O", 0.3594, 0.2326, 0.9766], ["O", 0.7061, 0.7998, 0.945], ["Si", 0.6784, 0.4716, 0.7398], ["O", 0.8926, 0.4728, 0.9354], ["Si", 0.4291, 0.0827, 0.6215], ["Sc", 0.6822, 0.1688, 0.722], ["Si", 0.313, 0.5621, 0.8529], ["O", 0.5188, 0.4883, 0.2786], ["O", 0.6613, 0.1963, 0.3645], ["O", 0.1016, 0.1909, 0.0352], ["O", 0.2608, 0.4608, 0.4644], ["Si", 0.0011, 0.2508, 0.3354], ["Sc", 0.9505, 0.5604, 0.613], ["O", 0.3542, 0.5373, 0.1213], ["Si", 0.637, 0.0326, 0.11], ["Si", 0.0786, 0.0999, 0.143], ["O", 0.5449, 0.193, 0.8536], ["Sc", 0.703, 0.6711, 0.5466], ["O", 0.9652, 0.7218, 0.9832], ["O", 0.6875, 0.6725, 0.3751], ["O", 0.718, 0.9918, 0.2199], ["Si", 0.1578, 0.3643, 0.4984], ["O", 0.6653, 0.9725, 0.7798], ["N", 0.8529, 0.1445, 0.6841], ["O", 0.6437, 0.8245, 0.6015], ["Si", 0.8793, 0.3651, 0.8491], ["Sc", 0.5351, 0.2991, 0.2614], ["O", 0.7367, 0.3465, 0.8105], ["O", 0.2311, 0.8127, 0.6787], ["Sc", 0.431, 0.4654, 0.5855], ["O", 0.0303, 0.4174, 0.5254], ["O", 0.5504, 0.4122, 0.7048], ["O", 0.4494, 0.9503, 0.6799], ["Sc", 0.3896, 0.1114, 0.1138], ["Sc", 0.3448, 0.8537, 0.8322], ["Si", 0.9453, 0.8288, 0.4632], ["Sc", 0.8187, 0.0814, 0.3383], ["Sc", 0.5079, 0.6451, 0.3659], ["Sc", 0.2596, 0.6921, 0.0582], ["O", 0.3319, 0.0656, 0.52], ["O", 0.8806, 0.918, 0.849], ["O", 0.0624, 0.6445, 0.733], ["Si", 0.1925, 0.6721, 0.6669], ["Sc", 0.0409, 0.8857, 0.9511], ["O", 0.5614, 0.6381, 0.1011], ["O", 0.4986, 0.3261, 0.4559], ["Si", 0.4084, 0.1466, 0.8698], ["N", 0.7725, 0.5401, 0.6523], ["N", 0.3492, 0.1547, 0.7322], ["O", 0.0009, 0.9067, 0.5726], ["O", 0.5405, 0.3959, 0.0821], ["Sc", 0.8824, 0.2902, 0.5926], ["O", 0.4112, 0.0143, 0.2795], ["O", 0.1481, 0.3977, 0.1537], ["O", 0.0577, 0.0459, 0.8643], ["O", 0.5715, 0.1577, 0.1282], ["Si", 0.2089, 0.1942, 0.7006], ["O", 0.3862, 0.0156, 0.9227], ["O", 0.9255, 0.2416, 0.904], ["Si", 0.496, 0.5202, 0.1406], ["Si", 0.4465, 0.8902, 0.2193], ["O", 0.5269, 0.5923, 0.5311], ["O", 0.1163, 0.5579, 0.3209], ["O", 0.3809, 0.6795, 0.9165], ["O", 0.3764, 0.2415, 0.2359], ["O", 0.5352, 0.8121, 0.2947]]}, "structure_after_r2scan": {"lattice_angstrom": [[11.138, 0.075, 0.21], [0.075, 11.235, -0.094], [0.21, -0.094, 11.782]], "sites_fractional": [["O", 0.9151, 0.2031, 0.4473], ["O", 0.1425, 0.2513, 0.8252], ["O", 0.8613, 0.7687, 0.1826], ["O", 0.3276, 0.6672, 0.3746], ["Sc", 0.731, 0.8155, 0.2847], ["Sc", 0.1498, 0.8771, 0.2482], ["Sc", 0.5728, 0.6886, 0.9304], ["Si", 0.9674, 0.6912, 0.1257], ["O", 0.383, 0.4366, 0.8806], ["O", 0.1271, 0.0897, 0.6544], ["N", 0.1846, 0.5435, 0.9369], ["Si", 0.5797, 0.8833, 0.7073], ["O", 0.8897, 0.7107, 0.52], ["O", 0.052, 0.9636, 0.1093], ["O", 0.3269, 0.8254, 0.165], ["Si", 0.0486, 0.1794, 0.9086], ["Sc", 0.0153, 0.5755, 0.8849], ["O", 0.2177, 0.0874, 0.1904], ["N", 0.9818, 0.1401, 0.2506], ["Sc", 0.9602, 0.0101, 0.7136], ["O", 0.1909, 0.9744, 0.3885], ["Sc", 0.5433, 0.3693, 0.905], ["O", 0.0409, 0.8033, 0.3619], ["Sc", 0.2576, 0.397, 0.0256], ["O", 0.9683, 0.3798, 0.3067], ["O", 0.15, 0.6504, 0.5315], ["Sc", 0.2933, 0.1153, 0.3581], ["O", 0.1453, 0.2581, 0.4026], ["O", 0.519, 0.7889, 0.7923], ["O", 0.9617, 0.5534, 0.1624], ["O", 0.954, 0.4045, 0.7384], ["O", 0.6273, 0.5357, 0.8588], ["O", 0.7266, 0.0275, 0.9932], ["Sc", 0.1874, 0.9482, 0.5511], ["O", 0.2193, 0.3014, 0.6134], ["O", 0.5292, 0.9434, 0.0993], ["N", 0.2988, 0.576, 0.7042], ["O", 0.7175, 0.2981, 0.5739], ["O", 0.1068, 0.7313, 0.1477], ["Si", 0.0514, 0.471, 0.2331], ["Si", 0.7447, 0.9244, 0.8931], ["Si", 0.6116, 0.2438, 0.4972], ["O", 0.1984, 0.8211, 0.929], ["Si", 0.217, 0.5911, 0.4157], ["O", 0.8336, 0.9123, 0.4056], ["N", 0.5636, 0.1364, 0.5862], ["O", 0.3521, 0.2229, 0.9808], ["O", 0.7003, 0.8016, 0.9408], ["Si", 0.6759, 0.4752, 0.7365], ["O", 0.8844, 0.4731, 0.9399], ["Si", 0.4296, 0.086, 0.6238], ["Sc", 0.6812, 0.1711, 0.7202], ["Si", 0.3091, 0.5571, 0.846], ["O", 0.5135, 0.4908, 0.2662], ["O", 0.668, 0.2001, 0.37], ["O", 0.0917, 0.1887, 0.037], ["O", 0.2644, 0.4591, 0.4678], ["Si", 0.0056, 0.2479, 0.3463], ["Sc", 0.9509, 0.5679, 0.612], ["O", 0.3422, 0.533, 0.1124], ["Si", 0.6462, 0.0345, 0.1115], ["Si", 0.0809, 0.1015, 0.1458], ["O", 0.5434, 0.193, 0.8536], ["Sc", 0.7003, 0.6716, 0.5425], ["O", 0.9657, 0.713, 0.9874], ["O", 0.6913, 0.6755, 0.3753], ["O", 0.7245, 0.9957, 0.2185], ["Si", 0.1616, 0.3616, 0.5045], ["O", 0.6644, 0.9744, 0.7835], ["N", 0.857, 0.145, 0.6911], ["O", 0.6551, 0.831, 0.6022], ["Si", 0.8757, 0.3667, 0.851], ["Sc", 0.5438, 0.3034, 0.2679], ["O", 0.7343, 0.349, 0.8054], ["O", 0.2317, 0.8151, 0.6748], ["Sc", 0.4334, 0.4702, 0.5853], ["O", 0.0304, 0.4174, 0.5309], ["O", 0.5492, 0.4164, 0.6997], ["O", 0.4528, 0.9517, 0.6763], ["Sc", 0.3952, 0.1231, 0.124], ["Sc", 0.342, 0.852, 0.8249], ["Si", 0.9436, 0.8318, 0.4621], ["Sc", 0.819, 0.083, 0.342], ["Sc", 0.5115, 0.6444, 0.3612], ["Sc", 0.2577, 0.6914, 0.0496], ["O", 0.3338, 0.0718, 0.5242], ["O", 0.882, 0.91, 0.8451], ["O", 0.0587, 0.6512, 0.729], ["Si", 0.1924, 0.6738, 0.664], ["Sc", 0.0349, 0.8843, 0.956], ["O", 0.5486, 0.6379, 0.091], ["O", 0.5077, 0.3379, 0.4592], ["Si", 0.4056, 0.1413, 0.8707], ["N", 0.7719, 0.5456, 0.6521], ["N", 0.3482, 0.1555, 0.737], ["O", 0.0047, 0.9099, 0.5645], ["O", 0.5344, 0.3935, 0.0738], ["Sc", 0.8908, 0.2891, 0.5999], ["O", 0.4149, 0.0104, 0.2741], ["O", 0.1426, 0.3951, 0.1532], ["O", 0.055, 0.0425, 0.8681], ["O", 0.5804, 0.1627, 0.135], ["Si", 0.2066, 0.1968, 0.7079], ["O", 0.3898, 0.0051, 0.9101], ["O", 0.9174, 0.2421, 0.9062], ["Si", 0.486, 0.5186, 0.1328], ["Si", 0.4493, 0.8865, 0.2083], ["O", 0.5257, 0.5987, 0.5244], ["O", 0.1199, 0.5536, 0.3256], ["O", 0.3784, 0.6739, 0.9076], ["O", 0.3853, 0.2409, 0.2526], ["O", 0.5377, 0.8067, 0.2804]]}, "run_times": ["r²SCAN and HSE06 on the channel's crystal in our DFT code (8 atoms): 8 s on 16 vCPUs (Intel Xeon).", "melt, quench and vibrations of the glass with PET-MAD, 6 runs (112 atoms): 2,454 to 2,756 s each on 4 vCPUs (AMD EPYC).", "r²SCAN relaxation of the glass in our DFT code, 6 runs (112 atoms): 258 to 457 s each on 16 vCPUs (Intel Xeon).", "levels of the glass in our DFT code, once with HSE06 and twice with dielectric-dependent PBE0, 6 runs (112 atoms): 338 to 766 s each on 16 vCPUs (Intel Xeon).", "melt and quench of the insulator on the channel with PET-MAD, 10 runs (286 atoms): 580 to 1,514 s each on 16 vCPUs (AMD EPYC, Intel Xeon).", "r²SCAN relaxation of the stack in our DFT code, 10 runs (382 atoms): 245 to 644 s each on 16 vCPUs (Intel Xeon)."]}